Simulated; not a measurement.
{"material": "amorphous SiO₂/largely crystalline HfO₂ with an oxide layer of Tm, at 3.6×10¹⁴ cations/cm²", "family": "thinner and thicker dipole layers between amorphous silica and largely crystalline hafnia", "design": {"dopant": "Tm", "codopant": null, "share": 50, "cations": 4}, "added_cations_1e14_per_cm2": {"Tm": 3.63}, "method": "Learned potentials made this structure. NEP89 quenched the two films, and PET-MAD relaxed them, and then, with every mass set to 25 u, melted the middle of the stack at 5000 K, held it at 3200 K for 4.5 ps, cooled it to 1400 K in 9 ps and then to 100 K, and relaxed it. r²SCAN in our DFT code at 500 eV (PAW, Γ point, dipole correction) then relaxed it for up to 12 steps, towards 0.12 eV/Å. Atoms tagged 0 stayed where the potentials put them, and those tagged 2 moved as one body. The undoped stacks' and crystalline oxides' values were calculated beforehand in our DFT code, with the same PAW files. A threshold shift is the vacuum step of a blank, which is the same stack with a layer of HfO₂, less this stack's. The learned potential is poor for open 4f shells, so it melted Lu in place of Tm, and only the DFT relaxation tells the two apart. There Tm is trivalent, with its 4f electrons held in the core, so their levels are left out of the gap. The blank's layer has as many cations as this one. What HSE06 adds to the blank is taken from a blank with eight. No cell was tested for whether bonds still join the silica to the hafnia.", "check_against_measurements": "At this dose the method failed its check. With La, Al and Y, mean shifts from the blank were 0.165 V off, where predicting no shift gives 0.166, though the three came out in the measured order. From the stack with no layer, which wasn't the check's zero, they were 0.05 V off. The measured values were interpolated or scaled from other doses, and the other elements and quantities are unchecked at this one. No measured shift was compared for Tm.", "limits": "There is no silicon channel, gate metal or fixed charge, and the layer was put at the interface by hand. The potentials have no explicit long-range electrostatics. PET-MAD's energies favour large dipoles more than r²SCAN's do, so it probably exaggerates differences between layers. The slab's free faces can set its gap. The melt's height is fixed by an assumed volume for each oxide, which the added thickness mostly repeats.", "note": "This is one small glass. Its step scatters from glass to glass by 0.6 to 1.2 V, depending on the layer, so only the mean of many is a prediction. A state's shares are as our DFT code divides it among the atoms, and another division would give other shares.", "caution": "Some of these results are doubtful; see the notes after them.", "zero_of_the_shifts": "The blank only adds HfO₂ to HfO₂, which should shift nothing, yet its vacuum step lies 0.21 ± 0.05 V from that of the stack with no layer, for an unknown cause. So the zero of these shifts is unsure by about that much, and those from the blank were mostly more negative than the measured ones. This layer's mean shift is negative from the blank and positive from the stack with no layer, so the calculation doesn't show which way it moves a threshold.", "threshold_shift_of_all_cells_V": {"mean": -0.012, "standard_error": 0.068, "cells": 128, "mean_from_the_stack_with_no_layer": 0.201}, "r2SCAN": {"vacuum_step_hafnia_less_silica_eV": -1.54, "slab_gap_eV": 4.179, "highest_filled_state_shares": {"Si": 0.02, "O": 0.95, "Hf": 0.02, "Tm": 0.01}, "lowest_empty_state_shares": {"Si": 0.0, "O": 0.4, "Hf": 0.6, "Tm": 0.0}, "threshold_shift_V": 0.184, "largest_force_left_eV_per_angstrom": 0.24, "dopants": {"Tm": {"effective_coordination_number": 5.17, "oxygen_bond_angstrom": 2.239, "share_of_its_oxygens_on_Si": 0.71, "share_of_its_oxygens_on_Hf": 0.53}}, "Si_O_Si_bridges": 38, "oxygens_on_one_Si": 20, "O_O_bonds": 0}, "structure_from_the_learned_potentials": {"cell_angstrom": [10.5, 10.5, 28.0], "elements": "Si Si O O O O Si Si O Si Si Si O O Si O O O O O Si Si Si O Si Si O O Si Si O Si O O O O O Si Si O O O O O O O O O O O Si O Si O O O Si O O O Si O O O O O O O O Si Si O O O O O O O O Hf Hf O Hf Hf O O Hf O O Hf Hf O O O Hf O O O O O O O Hf O O Hf Hf Hf Hf O O Hf Hf O O O Hf Hf O O O O O O Hf O O Hf Hf O O O O Hf O O Hf O O O Hf O Hf O O O O O Tm Tm Tm O O Tm", "tags": "0101000101110111110101010110000011101111000110111011010110100001100110101222221122222221122112121212111111122221122122211121221212122111112211111111111111", "positions_angstrom": [[0.085, 1.847, 6.433], [1.002, 8.134, 9.523], [5.733, 1.923, 9.095], [1.515, 4.312, 11.653], [9.48, 2.924, 5.802], [9.494, 8.159, 6.373], [8.336, 3.964, 6.429], [1.514, 8.69, 12.62], [6.788, 7.422, 6.143], [2.798, 3.26, 11.351], [6.786, 2.107, 10.309], [6.631, 10.406, 12.52], [6.843, 3.628, 5.854], [6.782, 7.369, 14.308], [7.352, 8.161, 15.523], [3.69, 3.298, 12.667], [5.941, 6.286, 11.557], [2.977, 8.114, 12.865], [8.656, 5.58, 6.324], [9.583, 2.62, 15.238], [0.212, 9.227, 6.724], [0.43, 3.059, 11.395], [4.4, 2.756, 8.7], [8.198, 10.339, 12.698], [8.275, 7.118, 6.805], [8.624, 7.05, 9.913], [1.25, 8.765, 10.992], [4.267, 8.167, 5.362], [3.259, 9.254, 6.112], [3.869, 7.798, 8.48], [1.657, 8.867, 6.0], [5.261, 3.991, 6.115], [5.73, 0.858, 16.635], [8.273, 5.628, 10.584], [0.421, 7.804, 13.554], [4.216, 2.88, 5.49], [0.459, 7.397, 16.349], [5.765, 1.492, 15.054], [6.033, 7.833, 10.962], [3.662, 3.404, 9.979], [1.594, 2.156, 5.884], [10.28, 0.24, 6.237], [2.362, 7.375, 8.908], [4.922, 7.982, 9.764], [5.852, 0.34, 13.92], [8.092, 7.309, 8.425], [8.265, 1.76, 9.708], [1.716, 2.018, 11.113], [6.645, 3.637, 10.875], [3.715, 9.208, 7.682], [7.087, 5.055, 11.546], [7.614, 8.112, 10.65], [5.203, 6.975, 6.041], [7.602, 4.746, 13.034], [8.313, 3.641, 8.009], [1.656, 2.589, 15.252], [0.363, 2.767, 16.217], [0.012, 2.103, 8.034], [10.232, 7.156, 9.828], [4.516, 6.73, 7.48], [3.172, 1.799, 6.161], [5.078, 5.465, 5.415], [3.427, 1.845, 7.772], [10.005, 2.482, 12.564], [10.099, 3.511, 10.078], [3.462, 0.288, 5.604], [4.916, 3.97, 7.727], [5.777, 8.978, 12.149], [6.292, 1.033, 11.41], [9.313, 2.744, 8.903], [0.456, 6.699, 14.761], [0.502, 9.185, 8.342], [0.575, 9.449, 18.274], [4.377, 4.27, 20.826], [1.901, 2.515, 22.583], [4.71, 6.02, 22.637], [9.959, 2.513, 22.638], [1.901, 6.017, 22.584], [5.776, 9.608, 18.688], [9.537, 5.95, 17.2], [3.267, 9.517, 21.11], [7.15, 9.518, 22.582], [5.855, 7.766, 22.212], [0.603, 4.262, 22.213], [4.377, 0.768, 20.826], [1.849, 7.768, 20.625], [0.602, 7.764, 22.212], [0.514, 6.108, 18.657], [6.893, 2.605, 14.856], [0.605, 0.763, 22.213], [8.518, 9.516, 21.11], [0.544, 1.972, 17.653], [8.18, 2.618, 19.017], [9.629, 0.764, 20.825], [4.282, 2.512, 17.357], [7.1, 7.763, 20.625], [3.329, 7.722, 17.182], [1.901, 9.515, 22.583], [0.39, 0.087, 15.637], [7.151, 6.019, 22.585], [5.486, 4.124, 17.037], [3.02, 9.483, 18.978], [6.961, 4.216, 18.482], [4.342, 5.944, 15.131], [4.27, 2.191, 15.186], [1.742, 7.752, 18.429], [1.694, 4.37, 18.525], [3.266, 6.019, 21.111], [5.852, 0.766, 22.213], [4.709, 9.516, 22.637], [7.147, 2.515, 22.582], [4.356, 9.523, 17.188], [9.546, 9.73, 16.813], [9.96, 6.014, 22.635], [1.85, 4.266, 20.627], [3.011, 4.217, 16.973], [8.516, 2.513, 21.111], [8.517, 6.014, 21.11], [4.707, 2.52, 22.638], [8.335, 9.458, 18.941], [3.071, 0.71, 17.099], [8.351, 9.384, 15.205], [9.627, 4.262, 20.826], [8.469, 0.777, 17.097], [3.267, 2.518, 21.11], [7.099, 0.766, 20.626], [8.034, 4.601, 16.74], [5.852, 4.268, 22.214], [8.24, 4.064, 14.756], [7.097, 4.268, 20.627], [8.311, 5.976, 18.946], [1.85, 0.768, 20.625], [9.628, 7.765, 20.823], [6.951, 7.902, 18.539], [8.281, 7.621, 16.884], [3.007, 5.906, 18.927], [7.102, 0.839, 18.491], [5.686, 2.378, 18.764], [4.378, 7.768, 20.824], [9.959, 9.514, 22.637], [1.697, 0.64, 18.573], [0.299, 4.266, 16.96], [4.322, 5.849, 17.1], [5.81, 6.209, 18.435], [2.854, 2.549, 18.967], [6.008, 8.346, 16.531], [9.538, 5.833, 15.014], [1.259, 10.233, 13.166], [9.793, 0.687, 13.676], [2.401, 0.532, 14.842], [4.63, 7.831, 14.076], [1.634, 5.664, 14.587], [3.847, 9.499, 15.229], [3.061, 4.192, 14.462]]}, "structure_after_r2SCAN": {"cell_angstrom": [10.5, 10.5, 28.0], "elements": "Si Si O O O O Si Si O Si Si Si O O Si O O O O O Si Si Si O Si Si O O Si Si O Si O O O O O Si Si O O O O O O O O O O O Si O Si O O O Si O O O Si O O O O O O O O Si Si O O O O O O O O Hf Hf O Hf Hf O O Hf O O Hf Hf O O O Hf O O O O O O O Hf O O Hf Hf Hf Hf O O Hf Hf O O O Hf Hf O O O O O O Hf O O Hf Hf O O O O Hf O O Hf O O O Hf O Hf O O O O O Tm Tm Tm O O Tm", "tags": "0101000101110111110101010110000011101111000110111011010110100001100110101222221122222221122112121212111111122221122122211121221212122111112211111111111111", "positions_angstrom": [[0.085, 1.847, 6.433], [1.046, 8.177, 9.501], [5.733, 1.923, 9.095], [1.664, 4.157, 11.672], [9.48, 2.924, 5.802], [9.494, 8.159, 6.373], [8.336, 3.964, 6.429], [1.766, 8.786, 12.456], [6.788, 7.422, 6.143], [2.666, 2.846, 11.333], [6.79, 2.186, 10.29], [6.916, 10.408, 12.325], [6.843, 3.628, 5.854], [7.247, 7.582, 13.854], [7.927, 8.228, 15.098], [3.468, 2.461, 12.663], [5.989, 6.368, 11.516], [3.278, 8.349, 12.686], [8.656, 5.58, 6.324], [10.096, 2.405, 15.135], [0.212, 9.227, 6.724], [0.336, 3.194, 11.382], [4.4, 2.756, 8.7], [8.5, 10.412, 12.357], [8.275, 7.118, 6.805], [8.697, 7.079, 9.889], [1.42, 8.923, 10.867], [4.267, 8.167, 5.362], [3.259, 9.254, 6.112], [3.869, 7.798, 8.48], [1.657, 8.867, 6.0], [5.261, 3.991, 6.115], [6.299, 0.852, 16.373], [8.326, 5.668, 10.564], [0.751, 7.722, 13.21], [4.216, 2.88, 5.49], [0.926, 7.373, 15.948], [6.346, 1.451, 14.802], [6.122, 7.889, 10.84], [3.588, 3.172, 10.036], [1.594, 2.156, 5.884], [10.28, 0.24, 6.237], [2.362, 7.375, 8.908], [4.965, 7.999, 9.704], [6.338, 0.17, 13.835], [8.092, 7.309, 8.425], [8.278, 1.799, 9.736], [1.333, 1.893, 11.056], [6.616, 3.732, 10.814], [3.715, 9.208, 7.682], [7.131, 5.122, 11.513], [7.706, 8.162, 10.592], [5.203, 6.975, 6.041], [7.634, 4.794, 12.994], [8.313, 3.641, 8.009], [2.169, 2.542, 15.055], [0.884, 2.672, 16.025], [0.012, 2.103, 8.034], [10.298, 7.197, 9.869], [4.516, 6.73, 7.48], [3.172, 1.799, 6.161], [5.078, 5.465, 5.415], [3.427, 1.845, 7.772], [9.875, 2.923, 12.658], [10.059, 3.633, 10.041], [3.462, 0.288, 5.604], [4.916, 3.97, 7.727], [5.923, 9.085, 11.957], [6.37, 1.146, 11.44], [9.313, 2.744, 8.903], [0.945, 6.635, 14.395], [0.502, 9.185, 8.342], [1.156, 9.274, 18.107], [5.006, 4.175, 20.426], [2.529, 2.42, 22.184], [5.338, 5.925, 22.238], [10.588, 2.418, 22.238], [2.529, 5.922, 22.185], [6.376, 9.541, 18.37], [10.079, 5.856, 16.805], [3.895, 9.422, 20.711], [7.778, 9.424, 22.182], [6.483, 7.671, 21.812], [1.232, 4.167, 21.814], [5.006, 0.673, 20.427], [2.478, 7.673, 20.225], [1.231, 7.669, 21.812], [1.115, 6.022, 18.25], [7.596, 2.366, 14.464], [1.234, 0.668, 21.814], [9.146, 9.421, 20.711], [1.195, 2.19, 17.588], [8.825, 2.517, 18.605], [10.258, 0.67, 20.426], [4.888, 2.465, 17.074], [7.728, 7.668, 20.225], [3.952, 7.643, 16.811], [2.529, 9.42, 22.184], [1.124, 0.134, 15.822], [7.78, 5.924, 22.185], [6.083, 4.064, 16.709], [3.632, 9.425, 18.582], [7.602, 4.129, 18.079], [4.883, 5.841, 14.779], [4.912, 2.243, 14.892], [2.377, 7.617, 18.097], [2.225, 4.228, 18.138], [3.894, 5.924, 20.711], [6.481, 0.671, 21.813], [5.337, 9.421, 22.238], [7.776, 2.42, 22.183], [4.912, 9.498, 16.844], [10.172, 9.513, 16.628], [10.589, 5.919, 22.236], [2.478, 4.172, 20.228], [3.574, 4.146, 16.594], [9.145, 2.418, 20.712], [9.145, 5.919, 20.711], [5.335, 2.425, 22.239], [8.987, 9.313, 18.547], [3.676, 0.71, 16.751], [9.109, 9.329, 14.809], [10.256, 4.167, 20.427], [9.028, 0.563, 16.718], [3.895, 2.424, 20.711], [7.728, 0.671, 20.227], [8.641, 4.467, 16.329], [6.48, 4.173, 21.814], [8.869, 3.925, 14.272], [7.726, 4.173, 20.228], [8.922, 5.876, 18.545], [2.478, 0.674, 20.226], [10.256, 7.67, 20.424], [7.512, 7.855, 18.136], [8.796, 7.535, 16.433], [3.612, 5.81, 18.553], [7.689, 0.771, 18.118], [6.327, 2.337, 18.449], [5.007, 7.673, 20.424], [10.588, 9.419, 22.238], [2.24, 0.522, 18.122], [0.862, 4.256, 16.545], [4.899, 5.758, 16.751], [6.419, 6.18, 18.022], [3.512, 2.479, 18.623], [6.636, 8.476, 16.142], [10.085, 5.696, 14.584], [1.4, 10.257, 13.129], [9.939, 0.629, 13.693], [2.97, 0.615, 14.426], [5.007, 7.808, 13.806], [2.21, 5.702, 14.228], [4.302, 9.496, 14.949], [3.503, 4.088, 14.226]]}, "notes_on_the_results": {"known_limit": "Where our DFT code holds a lanthanide's 4f shell in the core, it uses pslibrary's PAW files with an added f projector. That projector was set by agreement with VASP, so a repeat in VASP isn't wholly independent. "}, "run_times": ["melt and quench of 2 cells with the learned potential PET-MAD, 64 runs (154 atoms): 1,906 to 5,126 s each on 4 vCPUs (AMD EPYC, Intel Xeon).", "r²SCAN relaxation in our DFT code, 128 runs (154 atoms): 114 to 823 s each on 16 vCPUs (AMD EPYC, Intel Xeon).", "HSE06 single point in our DFT code, 4 runs (154 atoms): 477 to 564 s each on 16 vCPUs (AMD EPYC)."]}